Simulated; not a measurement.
{"formula": "Gd3AmZr4O14", "space_group": "R-3m", "property": "refractive index and optical absorption", "method": {"name": "r²SCAN by independent particles, moved to HSE06's gap, without excitons, local fields, phonons or spin–orbit coupling", "program": "dft", "known_error": "We have no test on magnets, and in our tests on 54 other crystals with direct gaps over 1.2 eV, it missed the refractive index measured below the gap by 3% on average."}, "notes": ["Spin–orbit coupling, which is left out, splits a partly filled f shell, and may change the gap and this spectrum markedly.", "The onsets share the error of HSE06's gap. We have no test on such magnets, and in our tests on four magnetic dioxides of actinides HSE06 missed the measured gap by 0.3 eV on average.", "The remaining notes are on the crystal's structure and ground state.", "Nearly all the compounds of Am from which the hull is built are copies of like elements' compounds, so a missing competing phase is likelier than usual.", "A partly filled 5f shell has several states in r²SCAN, and a calculation can end in one that is up to 0.1 eV per atom above the lowest, with another gap and another ranking of the magnetic orders. In our tests against measurement, r²SCAN bound trivalent americium too weakly, by about 0.8 eV for each Am atom, and tetravalent by 0.4. So it can make americium divalent where it really isn't.", "The ground state's moments on americium are the spins alone, without the orbital moments that spin–orbit coupling brings. In trivalent americium, the usual kind, the orbital moment cancels the spin, so americium may really have no moment.", "r²SCAN puts the filled 5f levels of americium too high and the empty ones too low, so the real gap may be much wider than r²SCAN's, as it was by 1.5 to 2 eV in our tests of three dioxides.", "With spin–orbit coupling a gap in r²SCAN is usually too narrow, so it needn't be nearer the real one than the gap without.", "r²SCAN can choose the wrong magnetic order, or give one to a crystal that really has none."], "caution": "Some of these results are doubtful; see the notes after them.", "values": {"refractive_index_at_long_wavelengths": 1.97, "electronic_permittivity": 3.88, "refractive_index_at_589_nm": 2.0, "birefringence_at_long_wavelengths": 0.003, "birefringence_at_589_nm": 0.002, "abbe_number": 51, "onset_of_direct_absorption_at_1_per_μm_eV": 4.92, "onset_above_band_gap_eV": 1.48, "onset_of_direct_absorption_at_10_per_μm_eV": 6.84, "direct_absorption_at_589_nm_per_μm": 0, "efficiency_of_an_ideal_solar_cell_0.5_μm_thick_by_direct_absorption_percent": 0.4}, "structure": {"cell": {"a": 7.492, "c": 18.351}, "sites": [["Gd", "9d", 0.5, 0, 0.5], ["Am", "3a", 0, 0, 0], ["Zr", "3b", 0, 0, 0.5], ["Zr", "9e", 0.5, 0, 0], ["O", "6c", 0, 0, 0.1269], ["O", "18h", 0.1413, 0.8587, 0.4456], ["O", "18h", 0.1411, 0.8589, 0.6965]], "relaxed_in": "r²SCAN", "starting_structure": "a guess, made by putting other elements into another crystal's structure, with its cell estimated from like compounds, by learned potentials and a fit to DFT's volumes"}, "ground_state": {"method": "r²SCAN", "program": "dft", "energy_above_hull_meV_per_atom": 15, "magnetic_order": "ferrimagnetic", "kind_of_order_is_decided_in_this_method": false}, "notes_on_the_results": {"notes": ["Every transition is moved up by 2.55 eV, which makes the least direct gap 3.47 eV, as in HSE06. The band gap in HSE06 is 3.44 eV, and without a phonon or the flip of a spin nothing is absorbed between the two.", "The transition across r²SCAN's least direct gap, at Γ, is forbidden or nearly so: its Kane energy 2|p|²/m is under 0.01 eV. No transition at that point up to 3.0 eV higher has a mean Kane energy of 1 eV.", "Direct absorption that is under 1 per μm, but can still matter in a thick piece, begins at the least direct gap of 3.47 eV.", "Some polarisation reaches 1 per μm at 3.55 eV, but from 3.60 to 4.82 eV none does, and only at 5.18 eV do they all. By axis, it is first reached at 3.55 eV across c and 5.18 eV along c. In between, the strongest absorption falls back to 0.00 per μm, at 4.05 eV.", "Up to 10 eV, the mean ε₂, smoothed by 0.1 eV, has peaks of 0.30 at 5.4 eV and 6.0 at 9.2 eV.", "The shift exceeds the gap that it corrects, so the strength of the absorption near the edge is uncertain. Where that absorption is strong, the index is uncertain too, even at long wavelengths. In a magnet one shift for all transitions is crude, and those within an ion's own shell, which colour many such crystals, are missing. With Am, spin–orbit coupling could lower the edge by anything from almost nothing to about 1.2 eV, and no value from this spectrum is corrected for that. If p, d or f levels of Am form a band edge, spin–orbit coupling mixes them, which can brighten a weak or forbidden transition, though not one that parity forbids, and can shrink the spread between polarisations. r²SCAN misplaces the f levels of Gd and Am, so the transitions from or to them are unreliable.", "A weaker band lies below the main absorption, and the onset at 1 per μm may be either's.", "The remaining notes are on the crystal's structure and ground state.", "The magnetic order is undecided, since the lowest states are too close to rank with confidence.", "The gap depends on the order: in r²SCAN and on the same k-points, another state, with opposed spins and no net moment, has a gap that is 0.05 eV wider."]}, "run_times": {"this_property": ["HSE06 single point with band energies, 2 runs (22 atoms, 3×3×3 k-mesh, bands at 3 k-points, spin-polarised): 3.7 to 4.2 min each on 16 vCPUs (Intel Xeon).", "PBEsol+U single point, 2 runs (22 atoms, 2×2×2 k-mesh, spin-polarised): 16 to 22 s each on 4 vCPUs (Intel Xeon).", "PBEsol+U search for the lowest filling of the orbitals (22 atoms, 2×2×2 k-mesh, spin-polarised, light settings): 20 s on 4 vCPUs (Intel Xeon).", "r²SCAN single point with independent-particle optics, 2 runs (22 atoms, 128 k-points, spin-polarised): 56 s (1 k-point for the optics, 97 empty bands) and 9.0 min (133 empty bands, k·p interpolation between the k-points) on 16 vCPUs (Intel Xeon).", "Together these used 4.8 vCPU-hours."]}}